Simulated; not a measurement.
{"formula": "SrAl2Te4", "space_group": "I422", "property": "phonon spectrum", "method": {"name": "harmonic phonons by finite displacements in r²SCAN+rVV10", "program": "The DFT code for the forces and phonopy 4.13 for the dynamical matrices, with our own scripts for the force constants, their interpolation and the sums", "known_error": "In our tests of r²SCAN on insulators without moments, the highest optical frequency at Γ, without any longitudinal shift, was typically 1.3% from the measured one (91 crystals) and the entropy at 298 K 1.2% (62), with nine in ten within about 6 and 4%, but one soft polar mode was 30% too low. Those tests had phonopy's usual interpolation, and not this one, which hasn't been tested against measurement. It's least sure for the softest sound waves, which it can make too stiff or too soft, and so for the displacements, above all in layers, chains or molecules."}, "notes": ["The force constants are from frozen waves at 4 distinct wavevectors, on a superlattice that is at least 13 Å across.", "The LO–TO splitting is from Born charges and ε∞ found by perturbation theory with r²SCAN.", "The sums over the modes are given whether or not the crystal survives to each temperature, and leave out anharmonicity and thermal expansion.", "An instability between the calculated wavevectors could be missed, as could a weak one to a uniform strain.", "The Debye temperature is that of a Debye spectrum with the same mean frequency, and can lie far from the usual one, which rests on the sound waves.", "Wavevectors q are in the reciprocal axes of the conventional cell. After ≡ comes the shortest equivalent one.", "The values leave out spin–orbit coupling.", "The remaining notes are on the crystal's structure and ground state.", "The gap in r²SCAN+rVV10 is typically 20 to 30% too narrow, by our tests.", "With spin–orbit coupling a gap in r²SCAN+rVV10 is usually too narrow, so it needn't be nearer the real one than the gap without."], "caution": "The crystal's structure or ground state is in some doubt; see the notes after the results.", "values": {"has_imaginary_modes": false, "highest_frequency_cm-1": 371, "optical_frequencies_at_gamma_cm-1": [40, 75, 76, 76, 81, 81, 84, 112, 112, 116, 124, 149, 264, 264, 289, 313, 313, 354], "frequencies_at_zone_boundary_cm-1": {"q = (1/2, 1/2, 0)": [37, 41, 49, 58, 63, 66, 72, 77, 98, 100, 101, 106, 114, 132, 150, 263, 265, 289, 315, 332, 363], "q = (1/2, 0, 1/2)": [40, 46, 60, 63, 64, 72, 75, 81, 81, 86, 95, 105, 113, 142, 143, 262, 272, 317, 328, 336, 337], "q = (0, 0, 1) ≡ (1, 0, 0)": [47, 58, 58, 67, 67, 67, 71, 87, 88, 88, 99, 99, 114, 135, 149, 264, 264, 288, 336, 336, 371]}, "dispersion_cm-1": {"(ζ, 0, 0)": {"ζ = 0": [0, 0, 0, 40, 75, 76, 77, 81, 84, 85, 112, 116, 124, 126, 149, 264, 264, 289, 313, 333, 354], "ζ = 1/4*": [20, 22, 29, 43, 71, 73, 75, 81, 87, 87, 108, 117, 119, 130, 149, 264, 264, 289, 315, 332, 356], "ζ = 1/2*": [37, 40, 51, 51, 68, 70, 72, 78, 89, 93, 101, 111, 116, 133, 150, 264, 264, 288, 322, 332, 362], "ζ = 3/4*": [45, 53, 58, 63, 66, 68, 73, 80, 89, 92, 98, 103, 115, 134, 150, 264, 264, 288, 331, 334, 368], "ζ = 1": [47, 58, 58, 67, 67, 67, 71, 87, 88, 88, 99, 99, 114, 135, 149, 264, 264, 288, 336, 336, 371]}, "(ζ, ζ, 0)": {"ζ = 0": [0, 0, 0, 40, 75, 76, 77, 81, 84, 85, 112, 116, 124, 126, 149, 264, 264, 289, 313, 333, 354], "ζ = 1/8*": [11, 16, 23, 42, 70, 75, 77, 82, 86, 86, 110, 115, 124, 126, 149, 263, 264, 289, 313, 333, 355], "ζ = 1/4*": [22, 30, 43, 45, 64, 71, 77, 80, 88, 91, 107, 114, 120, 129, 149, 263, 264, 289, 314, 332, 358], "ζ = 3/8*": [31, 39, 49, 57, 58, 68, 75, 77, 93, 96, 104, 111, 116, 131, 150, 263, 265, 289, 315, 332, 361], "ζ = 1/2": [37, 41, 49, 58, 63, 66, 72, 77, 98, 100, 101, 106, 114, 132, 150, 263, 265, 289, 315, 332, 363]}, "(0, 0, ζ)": {"ζ = 0": [0, 0, 0, 42, 75, 76, 76, 81, 81, 91, 112, 112, 116, 124, 149, 264, 264, 313, 313, 333, 354], "ζ = 1/4*": [25, 28, 46, 50, 66, 72, 77, 79, 84, 91, 97, 103, 117, 137, 146, 262, 270, 311, 321, 336, 347], "ζ = 1/2*": [41, 46, 59, 62, 64, 67, 78, 81, 83, 85, 94, 100, 115, 140, 145, 263, 272, 317, 327, 330, 348], "ζ = 3/4*": [45, 52, 59, 66, 67, 69, 71, 78, 85, 91, 101, 105, 110, 135, 149, 263, 269, 302, 327, 336, 363], "ζ = 1": [47, 58, 58, 67, 67, 67, 71, 87, 88, 88, 99, 99, 114, 135, 149, 264, 264, 288, 336, 336, 371]}}, "density_of_states": {"bin_width_cm-1": 20, "percent_of_modes": [0, 3, 13, 20, 13, 12, 4, 6, 0, 0, 0, 0, 0, 10, 2, 5, 8, 3, 1]}, "mean_frequency_cm-1": 148, "mean_frequency_by_element_cm-1": {"Sr": 83, "Al": 280, "Te": 98}, "debye_temperature_of_the_mean_frequency_K": 284, "widest_gap_cm-1": 112, "branch_groups": [{"branches": 15, "range_cm-1": [0, 150], "kinetic_energy_percent": {"Te": 75, "Sr": 20}}, {"branches": 2, "range_cm-1": [262, 272], "kinetic_energy_percent": {"Al": 88, "Te": 12}}, {"branches": 4, "range_cm-1": [288, 371], "kinetic_energy_percent": {"Al": 89, "Te": 11}}], "zero_point_energy_meV_per_atom": 27.5, "vibrational_free_energy_meV_per_atom": {"50 K": 26, "100 K": 20, "200 K": -6, "298 K": -43, "600 K": -198, "1000 K": -464}, "vibrational_entropy_J_per_K_mol_atoms": {"50 K": 7.4, "100 K": 17.4, "200 K": 31.2, "298 K": 40.4, "600 K": 57.2, "1000 K": 69.9}, "isochoric_heat_capacity_J_per_K_mol_atoms": {"50 K": 11.3, "100 K": 17.4, "200 K": 22.0, "298 K": 23.5, "600 K": 24.6, "1000 K": 24.8}, "isochoric_specific_heat_at_298_K_J_per_g_K": 0.252, "mean_on_site_force_constant_N_per_m": {"Sr": 40, "Al": 136, "Te": 99}, "rms_displacement_along_one_axis_at_298_K_Å": {"Sr": 0.134, "Al": 0.112, "Te": 0.114}, "rms_displacement_along_one_axis_at_0_K_Å": {"Sr": 0.051, "Al": 0.055, "Te": 0.042}, "rms_displacement_by_axis_at_298_K_Å": {"Sr": {"c": 0.154, "perpendicular to c": 0.122}, "Al": {"c": 0.096, "perpendicular to c": 0.119}, "Te": {"c": 0.108, "perpendicular to c": 0.117}}}, "structure": {"cell": {"a": 8.312, "c": 6.688}, "sites": [["Sr", "2a", 0, 0, 0], ["Al", "4c", 0, 0.5, 0], ["Te", "8j", 0.1727, 0.6727, 0.25]], "relaxed_in": "r²SCAN+rVV10", "starting_structure": "a calculated one from the Materials Project"}, "ground_state": {"method": "r²SCAN+rVV10", "program": "dft", "energy_above_hull_meV_per_atom": 13, "magnetic_order": "none"}, "notes_on_the_results": {"notes": ["For the interpolation, each force constant, apart from the dipoles' part, which is summed by Ewald's method, is shared among its pair's periodic images, with weights that fall as the seventh power of their distance, and the shares are then adjusted to meet Born and Huang's conditions of rotational invariance and zero stress. That leaves the modes at the superlattice's own wavevectors as they were calculated.", "The optical frequencies at Γ are without the shift of the longitudinal modes, which takes none above the highest.", "The zone's boundary is listed only where a wave doubles the cell. The softest mode there has 90% of its kinetic energy on Te, and moves the atoms mostly perpendicular to c.", "The dispersion's lines are in the reciprocal axes of the conventional cell, and run from Γ up to the wave that doubles the primitive cell. A point with * is interpolated, which is least sure for the lowest branches, and can make a real mode imaginary, or an imaginary one real. At ζ = 0 the longitudinal modes have their shift for that direction.", "The remaining notes are on the crystal's structure and ground state.", "The crystal lies 13 meV per atom above another structure of this formula, one built by analogy with a form of BaAl₂Te₄, in space group P4/nbm."]}, "run_times": {"this_property": ["r²SCAN+rVV10 single point, 9 runs (7 atoms, 128 k-points): 19 to 46 s each on 4 vCPUs, summing to 3.8 min.", "r²SCAN+rVV10 single point, 20 runs (14 atoms, 64 k-points): 12 to 31 s each on 16 vCPUs, summing to 5.5 min.", "r²SCAN DFPT permittivity and Born charges with their ground state (7 atoms, 4×4×4 k-mesh, further k-points of its own for the field's response): 40 s on 4 vCPUs (Intel Xeon).", "phonopy, phonon spectrum and thermal properties from given force constants (7 atoms): 2 s on 4 vCPUs (AMD EPYC).", "phonopy, phonon spectrum and thermal properties from given force constants (7 atoms): 6 s on 1 vCPU (Intel Xeon).", "phonopy, phonon density of states from given force constants (7 atoms): 2 s on 1 vCPU (Intel Xeon).", "phonopy, phonon dispersion from given force constants (7 atoms): 1 s on 1 vCPU (Intel Xeon).", "Together these used 1.8 vCPU-hours."]}}